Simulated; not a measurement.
{"formula": "PtIn6Ga2O8", "space_group": "Fm-3m", "property": "relaxed structure and formation energy", "method": {"name": "r²SCAN", "program": "dft", "known_error": "On oxides and halides in our tests, it missed measured formation enthalpies by 0.07 eV per atom and volumes by 1% on average. Its competing phases and elements may have used any of our builds. Put on one zero, their energies agreed within 0.13 meV per atom in nine of ten, but about one magnetic run in fifty ended in another state."}, "notes": ["A learned potential took the relaxation's first steps, and DFT finished it. No distortion of lower symmetry was looked for, except any that an order of spins or orbitals brings, so the crystal may be unstable against one.", "The values with spin–orbit coupling rest on a further run, with no atom moved. All the others leave it out.", "The hull is built from a list of measured and predicted phases of these elements, in the same method. Most of those were relaxed by a learned potential and then loosely by DFT, which in a few left the potential's cell as it was.", "In our tests the cohesive energies of 22 transition metals missed by 0.4 eV per atom on average, and a compound carries its elements' errors in proportion.", "The formation energy is relative to fcc Pt, tetragonal In, α-Ga and O₂ molecules.", "Our list of phases has no other structure of this formula, so none was compared.", "The gap of an oxide of Zn, Cd, In or tetravalent Sn in r²SCAN is often half the real one.", "With spin–orbit coupling a gap in r²SCAN is usually too narrow, so it needn't be nearer the real one than the gap without."], "values": {"formation_energy_eV_per_atom": -1.673, "energy_above_hull_meV_per_atom": 0, "cohesive_energy_eV_per_atom": 4.52, "band_gap_eV": 0.99, "gap_is_direct": false, "least_direct_gap_eV": 1.01, "density_g_per_cm3": 7.58, "volume_Å3_per_atom": 14.84, "magnetic_order": "none", "formation_energy_with_spin_orbit_eV_per_atom": -1.67, "band_gap_with_spin_orbit_eV": 0.88, "least_direct_gap_with_spin_orbit_eV": 0.91, "dimensions_of_bonding": 3, "is_polar": false, "nearest_neighbours_Å": {"Ga–O": 1.89, "In–O": 2.26, "Pt–In": 2.54}, "neighbours": {"Pt": "6 In at 2.54 Å [octahedron]", "In": "4 O at 2.26 Å and 1 Pt at 2.54 Å [InO₄, all to one side, with angles of 78 and 125°]", "Ga": "4 O at 1.89 Å [GaO₄ tetrahedron]", "O": "1 Ga at 1.89 Å and 3 In at 2.26 Å"}, "shortest_distances_of_other_pairs_Å": {"In–In": 3.49, "In–Ga": 3.55}, "lowest_mixture_of_other_formulas": [{"formula": "PtIn8O8", "space_group": "Fm-3m", "share_of_atoms": 0.625, "formation_energy_eV_per_atom": -1.572, "structure_is_by_analogy": true}, {"formula": "Ga2O3", "space_group": "C2/m", "share_of_atoms": 0.294, "formation_energy_eV_per_atom": -2.087, "structure_is_from": "the Materials Project"}, {"formula": "PtIn2", "space_group": "Fm-3m", "share_of_atoms": 0.044, "formation_energy_eV_per_atom": -0.608, "structure_is_from": "the Materials Project"}, {"formula": "PtIn4", "space_group": "R-3m", "share_of_atoms": 0.037, "formation_energy_eV_per_atom": -0.373, "structure_is_from": "our own calculations"}], "energy_above_that_mixture_meV_per_atom": -36}, "structure": {"cell": {"a": 10.03}, "sites": [["Pt", "4a", 0, 0, 0], ["In", "24e", 0.2537, 0, 0], ["Ga", "8c", 0.25, 0.25, 0.25], ["O", "32f", 0.3587, 0.3587, 0.3587]], "relaxed_in": "r²SCAN", "before_relaxation": {"source": "a calculated one from the Materials Project", "space_group": "Fm-3m", "cell": {"a": 10.165}, "sites": [["Pt", "4a", 0, 0, 0], ["In", "24e", 0.2532, 0, 0], ["Ga", "8c", 0.25, 0.25, 0.25], ["O", "32f", 0.3587, 0.3587, 0.3587]]}}, "notes_on_the_results": {"notes": ["Through its 4 O, In shares edges with 4 In, and corners with 4 Ga. Through its 4 O, Ga shares corners with 12 In. That count leaves out Pt.", "The relaxed crystal is itself among the listed phases, one from the Materials Project, and the Materials Project or the COD lists a sample in its space group.", "No moments survive from a start with parallel spins.", "The band gap is indirect, from L to Γ. The least direct gap lies at Γ."]}, "run_times": {"relaxation_and_ground_state": ["r²SCAN single point, 3 runs (17 atoms): from 7 s (4×4×4 k-mesh) to 13 s (6×6×6 k-mesh) on 4 vCPUs (Intel Xeon), summing to 31 s.", "r²SCAN relaxation (17 atoms, 4×4×4 k-mesh, 4 steps): 8 s on 4 vCPUs (AMD EPYC 9R45).", "r²SCAN single point with band energies, 2 runs (17 atoms, 5×5×5 k-mesh): 8 s (bands at 18 k-points) and 15 s (bands at 32 k-points) on 4 vCPUs.", "r²SCAN+SOC single point with band energies (17 atoms, 4×4×4 k-mesh, bands at 6 k-points): 1.9 min on 4 vCPUs (AMD EPYC 7571).", "r²SCAN+SOC single point with band energies (17 atoms, 4×4×4 k-mesh, with a search for the band edges over many further k-points): 3 s on one H100 GPU.", "Together these used 12 vCPU-minutes and 3 s of an H100."]}}